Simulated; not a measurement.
{"formula": "K3NaZn2F8", "space_group": "P-3m1", "property": "relaxed structure and formation energy", "method": {"name": "r²SCAN", "program": "dft", "known_error": "On oxides and halides in our tests, it missed measured formation enthalpies by 0.07 eV per atom and volumes by 1% on average. Its competing phases and elements may have used any of our builds. Put on one zero, their energies agreed within 0.13 meV per atom in nine of ten, but about one magnetic run in fifty ended in another state."}, "notes": ["A learned potential took the relaxation's first steps, and DFT finished it. No distortion of lower symmetry was looked for, except any that an order of spins or orbitals brings, so the crystal may be unstable against one.", "The hull is built from a list of measured and predicted phases of these elements, in the same method. Most of those were relaxed by a learned potential and then loosely by DFT, which in a few left the potential's cell as it was.", "A label such as K1 counts that element's sites, in the structure's order.", "The formation energy is relative to bcc K, bcc Na, hcp Zn and F₂ molecules.", "Our list of phases has no other structure of this formula, so none was compared.", "The gap of a halide in r²SCAN is typically 25 to 35% too narrow, by our tests."], "structure": {"cell": {"a": 5.879, "c": 7.525}, "sites": [["K", "1a", 0, 0, 0], ["K", "2d", "1/3", "2/3", 0.377], ["Na", "1b", 0, 0, 0.5], ["Zn", "2d", "1/3", "2/3", 0.8054], ["F", "2d", "1/3", "2/3", 0.0501], ["F", "6i", 0.1684, 0.8316, 0.6862]], "relaxed_in": "r²SCAN", "before_relaxation": {"source": "a calculated one from the Alexandria database", "space_group": "P-3m1", "cell": {"a": 6.045, "c": 7.662}, "sites": [["K", "1a", 0, 0, 0], ["K", "2d", "1/3", "2/3", 0.3715], ["Na", "1b", 0, 0, 0.5], ["Zn", "2d", "1/3", "2/3", 0.8026], ["F", "2d", "1/3", "2/3", 0.0472], ["F", "6i", 0.1689, 0.8311, 0.6859]]}}, "values": {"formation_energy_eV_per_atom": -2.786, "energy_above_hull_meV_per_atom": 87, "cohesive_energy_eV_per_atom": 3.76, "band_gap_eV": 5.5, "gap_is_direct": true, "least_direct_gap_eV": 5.5, "density_g_per_cm3": 3.12, "volume_Å3_per_atom": 16.09, "magnetic_order": "none", "dimensions_of_bonding": 3, "is_polar": false, "nearest_neighbours_Å": {"Zn–F": 1.84, "Na–F": 2.21, "K–F": 2.46}, "neighbours": {"K1": "12 F (6 at 2.92 and 6 at 3.42 Å) [KF₁₂ icosahedron]", "K2": "10 F (1 at 2.46, 3 at 2.87 and 6 at 2.98 Å)", "Na": "6 F at 2.21 Å [NaF₆ octahedron, angles 84 to 96°]", "Zn": "4 F (1 at 1.84 and 3 at 1.90 Å) [ZnF₄ tetrahedron, angles 100 to 118°]", "F1": "1 Zn at 1.84 Å and 4 K (1 at 2.46 and 3 at 3.42 Å)", "F2": "1 Zn at 1.90 Å, 1 Na at 2.21 Å and 4 K (1 at 2.87, 1 at 2.92 and 2 at 2.98 Å)"}, "shortest_distances_of_other_pairs_Å": {"K–Zn": 3.22, "K–Na": 3.52, "K–K": 3.87}, "lowest_mixture_of_other_formulas": [{"formula": "K3Zn2F7", "space_group": "I4/mmm", "share_of_atoms": 0.857, "formation_energy_eV_per_atom": -2.859, "structure_is_from": "the Materials Project"}, {"formula": "NaF", "space_group": "Fm-3m", "share_of_atoms": 0.143, "formation_energy_eV_per_atom": -2.951, "structure_is_from": "the Materials Project"}], "energy_above_that_mixture_meV_per_atom": 87}, "notes_on_the_results": {"notes": ["Through its 6 F, Na shares corners with 6 Zn. Through its 4 F, Zn shares corners with 3 Na. That count leaves out K.", "No moments survive from a start with parallel spins.", "The band gap is direct, at Γ. The valence bands are as high at A, to within 0.01 eV."]}, "run_times": {"relaxation_and_ground_state": ["The learned potential PET-MAD, first guess at the structure, which DFT may not use (14 atoms): 12 s on 4 vCPUs (AMD EPYC).", "r²SCAN single point, 2 runs (14 atoms): 10 s (48 k-points, spin-polarised) and 14 s (240 k-points) on 4 vCPUs (Intel Xeon).", "r²SCAN relaxation (14 atoms, 48 k-points, 5 steps): 15 s on 4 vCPUs (Intel Xeon).", "r²SCAN single point with band energies, 2 runs (14 atoms, 48 k-points): 11 s (bands at 18 k-points) and 16 s (bands at 39 k-points) on 4 vCPUs (Intel Xeon).", "Together these used 5.2 vCPU-minutes."]}}